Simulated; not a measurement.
{"material": "amorphous SiO₂/largely crystalline HfO₂ with an oxide layer of 75% Ba and 25% Pb", "family": "dipole layers between amorphous silica and largely crystalline hafnia", "design": {"dopant": "Pb", "codopant": "Ba", "share": 75}, "added_cations_1e14_per_cm2": {"Ba": 5.44, "Pb": 1.81}, "method": "Learned potentials made this structure. NEP89 quenched the two films, and PET-MAD relaxed them, and then, with every mass set to 25 u, melted the middle of the stack at 5000 K, held it at 3200 K for 4.5 ps, cooled it to 1400 K in 9 ps and then to 100 K, and relaxed it. r²SCAN at 500 eV (PAW, Γ point, dipole correction) then relaxed it for up to 12 steps, towards 0.12 eV/Å. Atoms tagged 0 stayed where the potentials put them, and those tagged 2 moved as one body. The undoped stacks' and crystalline oxides' values were calculated beforehand in the DFT code, with the same PAW files. A threshold shift is the vacuum step of a blank, which is the same stack with a layer of HfO₂, less this stack's.", "check_against_measurements": "This method missed its check: for six elements, differences between mean shifts were 0.32 V off, where 0.25 was allowed and predicting no change gives 0.44. That supports a large change's direction, and not its size. The other quantities are unchecked. No measured shift was compared for Ba. No measured shift was compared for Pb.", "limits": "There is no silicon channel, gate metal or fixed charge, and the layer was put at the interface by hand. The potentials have no explicit long-range electrostatics. PET-MAD's energies favour large dipoles more than r²SCAN's do, so it probably exaggerates differences between layers. The slab's free faces can set its gap. The melt's height is fixed by an assumed volume for each oxide, which the added thickness mostly repeats.", "note": "This is one small glass. Its step scatters from glass to glass by 0.6 to 1.2 V, depending on the layer, so only the mean of many is a prediction. A state's shares are as the DFT code divides it among the atoms, and another division would give other shares.", "zero_of_the_shifts": "The blank only adds HfO₂ to HfO₂, which should shift nothing, yet its vacuum step lies 0.26 ± 0.05 V from that of the stack with no layer, for an unknown cause. So the zero of these shifts is unsure by about that much, and those from the blank were mostly more negative than the measured ones.", "threshold_shift_of_all_cells_V": {"mean": -1.368, "standard_error": 0.085, "cells": 128, "mean_from_the_stack_with_no_layer": -1.103}, "r2SCAN": {"vacuum_step_hafnia_less_silica_eV": 0.232, "slab_gap_eV": 3.275, "highest_filled_state_shares": {"O": 0.95, "Si": 0.0, "Hf": 0.05, "Pb": 0.0, "Ba": 0.0}, "lowest_empty_state_shares": {"O": 0.54, "Si": 0.45, "Hf": 0.0, "Pb": 0.0, "Ba": 0.01}, "threshold_shift_V": -2.235, "largest_force_left_eV_per_angstrom": 0.104, "dopants": {"Ba": {"effective_coordination_number": 5.23, "oxygen_bond_angstrom": 2.673, "share_of_its_oxygens_on_Si": 0.82, "share_of_its_oxygens_on_Hf": 0.29}, "Pb": {"effective_coordination_number": 3.36, "oxygen_bond_angstrom": 2.298, "share_of_its_oxygens_on_Si": 1.0, "share_of_its_oxygens_on_Hf": 0.25}}, "Si_O_Si_bridges": 40, "oxygens_on_one_Si": 16, "O_O_bonds": 0}, "structure_from_the_learned_potentials": {"cell_angstrom": [10.5, 10.5, 30.0], "elements": "O O Si O Si Si Si O O O O Si O O O O O O O Si O Si O Si O Si Si O O Si O Si O O O O O Si O O Si O Si Si O O Si O O O O Si Si O O O Si O Si O O O O O O O O Si O Si Si O Hf O O Hf O Hf O O Hf O Hf O O O O O Hf Hf O O Hf O O O O Hf O O Hf O O O O O O O Hf Hf O O O O Hf O Hf O Hf Hf O O Hf Hf Hf O O Hf O O Hf O Hf O O O O Hf O Hf O O O O O Pb Ba Ba O O O O Pb Ba O O Ba Ba O Ba", "tags": "0111000110110110100101010110110110111100010001011111101100011000100111012211111112222121122112112121121111221221212222211222112122222111221121211111111111111111", "positions_angstrom": [[1.367, 3.552, 9.101], [0.374, 4.255, 11.364], [6.672, 5.584, 9.746], [7.132, 5.792, 15.303], [2.68, 0.043, 7.306], [1.785, 3.06, 7.604], [7.221, 2.867, 5.99], [2.971, 8.731, 13.704], [9.002, 8.472, 10.857], [1.906, 1.447, 7.538], [6.745, 7.236, 10.29], [3.245, 7.168, 14.085], [5.672, 4.278, 8.693], [10.307, 6.682, 15.486], [4.796, 6.8, 14.234], [3.459, 10.0, 8.652], [3.606, 3.017, 13.781], [0.466, 3.497, 6.679], [2.461, 7.602, 8.631], [2.814, 2.148, 12.701], [6.526, 1.433, 5.588], [2.456, 6.88, 11.243], [8.234, 2.994, 7.342], [7.443, 8.755, 10.49], [9.153, 5.465, 6.612], [6.926, 4.892, 16.671], [1.912, 0.382, 16.012], [6.089, 9.77, 6.822], [6.72, 9.436, 11.756], [6.815, 9.794, 13.349], [8.081, 5.749, 8.93], [0.079, 8.869, 10.935], [2.567, 5.489, 10.419], [5.876, 3.805, 6.202], [1.273, 1.756, 13.038], [0.934, 7.508, 11.253], [6.834, 4.715, 11.038], [1.759, 4.069, 10.619], [10.291, 7.312, 7.925], [7.688, 7.738, 7.4], [4.943, 3.433, 7.513], [10.081, 9.273, 19.196], [8.811, 6.591, 7.733], [9.366, 3.856, 6.459], [3.839, 0.305, 6.158], [3.584, 8.011, 10.753], [5.399, 0.698, 6.554], [3.541, 0.652, 12.683], [7.014, 0.916, 13.572], [7.707, 8.832, 14.263], [2.691, 6.386, 12.769], [1.113, 5.867, 15.879], [8.364, 1.702, 12.992], [5.242, 8.067, 8.612], [8.253, 3.276, 13.244], [2.446, 6.759, 15.424], [3.756, 8.474, 9.183], [8.5, 3.417, 5.07], [6.584, 8.789, 7.99], [5.324, 9.685, 14.027], [2.779, 2.947, 11.273], [1.533, 9.385, 7.009], [3.312, 3.668, 7.303], [7.314, 9.8, 9.038], [8.654, 1.231, 11.505], [0.505, 9.265, 9.402], [5.182, 1.82, 7.745], [0.406, 0.454, 13.411], [1.513, 10.096, 17.339], [3.778, 10.103, 13.893], [1.046, 8.33, 8.188], [0.36, 9.907, 12.15], [8.454, 9.61, 23.396], [4.956, 0.546, 24.923], [3.269, 1.275, 19.193], [1.498, 0.06, 19.441], [1.405, 9.333, 21.145], [4.825, 5.242, 19.368], [8.467, 9.365, 21.25], [4.957, 9.326, 21.329], [10.254, 2.619, 20.792], [10.201, 5.478, 23.114], [1.45, 4.359, 23.4], [3.204, 0.222, 23.111], [3.202, 5.47, 23.105], [8.378, 0.432, 17.38], [10.204, 0.228, 23.103], [4.919, 1.567, 21.195], [1.472, 5.38, 19.46], [6.704, 6.946, 24.496], [1.452, 0.544, 24.924], [1.366, 5.356, 17.391], [4.899, 0.155, 19.777], [1.449, 2.986, 24.874], [3.201, 3.991, 19.191], [1.492, 1.517, 20.992], [4.949, 2.988, 24.878], [8.641, 5.202, 19.524], [3.202, 2.944, 22.918], [6.624, 9.373, 19.252], [6.661, 2.755, 20.791], [8.451, 5.798, 24.93], [3.18, 6.511, 19.211], [1.472, 4.083, 21.204], [5.196, 6.851, 20.588], [10.297, 1.294, 19.161], [10.202, 8.201, 22.917], [6.703, 8.199, 22.913], [6.735, 8.152, 20.845], [10.204, 6.948, 24.502], [4.953, 5.797, 24.919], [6.72, 4.293, 19.493], [10.204, 2.952, 22.916], [10.248, 3.941, 19.254], [3.204, 6.943, 24.493], [3.203, 8.196, 22.909], [10.204, 1.694, 24.498], [6.705, 0.227, 23.106], [6.704, 1.692, 24.501], [3.174, 2.706, 20.777], [8.299, 5.086, 17.537], [8.454, 0.545, 24.924], [1.453, 9.61, 23.395], [3.203, 1.693, 24.502], [10.19, 7.968, 20.727], [8.236, 6.853, 20.652], [8.452, 8.24, 24.869], [3.223, 7.889, 20.733], [4.952, 8.238, 24.867], [8.455, 2.986, 24.872], [4.952, 4.355, 23.399], [6.704, 5.474, 23.108], [8.453, 4.362, 23.401], [6.438, 1.419, 19.157], [8.406, 1.615, 20.828], [8.548, 4.08, 21.28], [1.455, 8.238, 24.868], [4.954, 9.609, 23.395], [4.864, 4.105, 21.217], [8.445, 0.179, 19.343], [1.455, 5.797, 24.925], [3.452, 0.214, 15.398], [6.698, 2.948, 22.92], [1.111, 4.488, 14.998], [10.234, 6.518, 19.255], [2.998, 3.617, 15.938], [5.831, 4.368, 13.397], [9.684, 5.471, 13.282], [1.46, 6.835, 20.991], [9.5, 1.0, 13.986], [0.997, 10.235, 14.767], [6.759, 3.364, 16.194], [6.12, 7.68, 15.744], [9.709, 8.862, 16.443], [1.604, 1.937, 16.196], [3.302, 9.301, 19.349], [9.733, 2.798, 16.811], [8.885, 3.096, 10.06], [5.62, 5.529, 17.477], [6.165, 1.038, 16.426]]}, "structure_after_r2SCAN": {"cell_angstrom": [10.5, 10.5, 30.0], "elements": "O O Si O Si Si Si O O O O Si O O O O O O O Si O Si O Si O Si Si O O Si O Si O O O O O Si O O Si O Si Si O O Si O O O O Si Si O O O Si O Si O O O O O O O O Si O Si Si O Hf O O Hf O Hf O O Hf O Hf O O O O O Hf Hf O O Hf O O O O Hf O O Hf O O O O O O O Hf Hf O O O O Hf O Hf O Hf Hf O O Hf Hf Hf O O Hf O O Hf O Hf O O O O Hf O Hf O O O O O Pb Ba Ba O O O O Pb Ba O O Ba Ba O Ba", "tags": "0111000110110110100101010110110110111100010001011111101100011000100111012211111112222121122112112121121111221221212222211222112122222111221121211111111111111111", "positions_angstrom": [[1.367, 3.552, 9.101], [0.426, 4.294, 11.359], [6.671, 5.568, 9.738], [7.214, 5.795, 15.142], [2.68, 0.043, 7.306], [1.785, 3.06, 7.604], [7.221, 2.867, 5.99], [3.011, 8.687, 13.632], [8.999, 8.418, 10.816], [1.906, 1.447, 7.538], [6.729, 7.221, 10.265], [3.292, 7.127, 14.017], [5.672, 4.278, 8.693], [10.363, 6.654, 15.353], [4.841, 6.765, 14.15], [3.459, 10.0, 8.652], [3.648, 2.93, 13.718], [0.466, 3.497, 6.679], [2.461, 7.602, 8.631], [2.849, 2.103, 12.62], [6.526, 1.433, 5.588], [2.464, 6.86, 11.208], [8.234, 2.994, 7.342], [7.444, 8.733, 10.465], [9.153, 5.465, 6.612], [6.977, 4.855, 16.478], [1.952, 0.356, 15.905], [6.089, 9.77, 6.822], [6.701, 9.43, 11.698], [6.839, 9.78, 13.284], [8.081, 5.749, 8.93], [0.07, 8.828, 10.914], [2.607, 5.485, 10.358], [5.876, 3.805, 6.202], [1.294, 1.724, 12.911], [0.936, 7.47, 11.204], [6.857, 4.692, 11.016], [1.797, 4.074, 10.605], [10.291, 7.312, 7.925], [7.688, 7.738, 7.4], [4.943, 3.433, 7.513], [10.104, 9.21, 19.007], [8.811, 6.591, 7.733], [9.366, 3.856, 6.459], [3.839, 0.305, 6.158], [3.582, 8.011, 10.743], [5.399, 0.698, 6.554], [3.551, 0.593, 12.578], [7.043, 0.902, 13.485], [7.757, 8.834, 14.173], [2.718, 6.344, 12.714], [1.153, 5.808, 15.731], [8.4, 1.66, 12.904], [5.242, 8.067, 8.612], [8.288, 3.24, 13.074], [2.499, 6.712, 15.352], [3.756, 8.474, 9.183], [8.5, 3.417, 5.07], [6.584, 8.789, 7.99], [5.355, 9.673, 13.961], [2.822, 2.94, 11.212], [1.533, 9.385, 7.009], [3.312, 3.668, 7.303], [7.314, 9.8, 9.038], [8.711, 1.151, 11.432], [0.505, 9.265, 9.402], [5.182, 1.82, 7.745], [0.425, 0.443, 13.336], [1.562, 10.028, 17.2], [3.807, 10.066, 13.803], [1.046, 8.33, 8.188], [0.349, 9.858, 12.119], [8.486, 9.537, 23.195], [4.988, 0.473, 24.722], [3.306, 1.217, 18.999], [1.535, 0.003, 19.283], [1.43, 9.263, 20.95], [4.865, 5.186, 19.181], [8.492, 9.305, 21.044], [4.993, 9.258, 21.127], [10.291, 2.557, 20.604], [10.234, 5.405, 22.913], [1.482, 4.286, 23.199], [3.236, 0.149, 22.91], [3.235, 5.397, 22.904], [8.408, 0.39, 17.204], [10.236, 0.154, 22.902], [4.952, 1.502, 21.006], [1.509, 5.32, 19.289], [6.736, 6.873, 24.295], [1.484, 0.471, 24.723], [1.391, 5.235, 17.221], [4.931, 0.095, 19.595], [1.482, 2.913, 24.673], [3.255, 3.927, 18.982], [1.535, 1.454, 20.807], [4.981, 2.915, 24.677], [8.681, 5.134, 19.334], [3.234, 2.871, 22.717], [6.656, 9.314, 19.048], [6.692, 2.697, 20.596], [8.483, 5.725, 24.729], [3.213, 6.448, 19.014], [1.512, 4.014, 21.002], [5.232, 6.791, 20.384], [10.33, 1.227, 18.984], [10.235, 8.128, 22.716], [6.735, 8.126, 22.712], [6.766, 8.09, 20.649], [10.236, 6.875, 24.301], [4.986, 5.724, 24.718], [6.755, 4.228, 19.287], [10.236, 2.878, 22.715], [10.278, 3.874, 19.065], [3.236, 6.87, 24.292], [3.236, 8.123, 22.708], [10.237, 1.621, 24.297], [6.737, 0.154, 22.905], [6.736, 1.619, 24.3], [3.213, 2.645, 20.579], [8.351, 4.984, 17.338], [8.487, 0.472, 24.723], [1.485, 9.536, 23.194], [3.236, 1.62, 24.301], [10.219, 7.898, 20.532], [8.26, 6.799, 20.419], [8.485, 8.167, 24.668], [3.261, 7.821, 20.538], [4.985, 8.165, 24.666], [8.488, 2.913, 24.67], [4.985, 4.282, 23.198], [6.736, 5.401, 22.907], [8.486, 4.288, 23.2], [6.474, 1.367, 18.974], [8.438, 1.559, 20.642], [8.576, 4.02, 21.076], [1.488, 8.165, 24.667], [4.987, 9.536, 23.194], [4.899, 4.047, 21.008], [8.476, 0.122, 19.178], [1.488, 5.724, 24.724], [3.486, 0.191, 15.299], [6.73, 2.875, 22.72], [1.16, 4.454, 14.82], [10.275, 6.451, 19.06], [3.022, 3.602, 15.88], [5.841, 4.3, 13.354], [9.619, 5.483, 13.238], [1.494, 6.773, 20.8], [9.535, 1.012, 13.927], [1.04, 10.22, 14.664], [6.74, 3.355, 15.94], [6.145, 7.64, 15.683], [9.761, 8.821, 16.343], [1.643, 1.906, 16.103], [3.34, 9.239, 19.167], [9.768, 2.734, 16.649], [8.946, 3.122, 10.118], [5.688, 5.522, 17.282], [6.183, 1.012, 16.304]]}, "run_times": ["melt and quench of 2 cells with the learned potential PET-MAD, 64 runs (160 atoms): 2,989 to 5,808 s each on 4 vCPUs (AMD EPYC, Intel Xeon).", "r²SCAN relaxation, 128 runs (160 atoms): 133 to 1,210 s each on 16 vCPUs (AMD EPYC, Intel Xeon).", "HSE06 single point, 4 runs (160 atoms): 426 to 1,100 s each on 16 vCPUs (AMD EPYC, Intel Xeon)."]}